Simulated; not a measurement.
{"formula": "Ba4TiSb4", "space_group": "P4_2/nmc", "property": "point defect", "of": {"defect": "interstitial Ti"}, "method": {"name": "r²SCAN+rVV10 supercell at one k-point, searched from several starting structures in PBEsol, corrected for its size, and set against HSE06's band edges", "program": "VASP 6.6.1, with our DFT code for the band edges and the permittivity, and pydefect 0.10.1 for the correction"}, "notes": ["Charges from +4 to −2 were calculated, in a supercell of 54 atoms whose images lie 10.0 Å apart. There, at one mean-value k-point, away from Γ, VASP relaxed 18 defect structures with PBEsol, and then, with r²SCAN+rVV10, the best at each charge that the defect held. A relaxation stops, often at its first step in the second functional, once it is predicted to gain under 4 meV more in the first or 8 meV in the second, and that gain is counted. One that runs out of steps may have up to 50 meV left. The size correction (after Kumagai and Oba) uses a static permittivity of 16.5 to 17.0 by axis.", "The remaining notes are on the crystal's structure and ground state.", "Without spin–orbit coupling, a narrow gap in r²SCAN+rVV10 of a compound of Sb, Te, Hg or Tl can be too wide as well as too narrow.", "With spin–orbit coupling a gap in r²SCAN+rVV10 is usually too narrow, so it needn't be nearer the real one than the gap without."], "caution": "Some of these results are doubtful; see the notes after them.", "structure": {"origin_choice": 2, "cell": {"a": 9.975, "c": 7.267}, "sites": [["Ba", "8g", 0.25, 0.0228, 0.5653], ["Ti", "2a", 0.75, 0.25, 0.75], ["Sb", "8g", 0.25, 0.5249, 0.0484]], "relaxed_in": "r²SCAN+rVV10", "starting_structure": "a calculated one from the Alexandria database"}, "values": {"host_band_gap_eV": 1.09, "stable_charges": [3, 2, 1, 0], "transition_levels": [{"charges": "+3/+2", "above_valence_band_eV": 0.02, "below_conduction_band_eV": 1.07}, {"charges": "+2/+1", "above_valence_band_eV": 0.76, "below_conduction_band_eV": 0.33}, {"charges": "+1/0", "above_valence_band_eV": 0.99, "below_conduction_band_eV": 0.09}], "formation_energy_with_fermi_level_at_valence_band_top_eV": {"+4": 0.74, "+3": 0.35, "+2": 0.37, "+1": 1.12, "0": 2.12, "-1": 3.32, "-2": 4.73}, "formation_energy_with_fermi_level_in_mid_gap_eV": 1.46, "growth_for_these_energies": {"favours_the_defect": "most", "chemical_potentials_from_elements_at_0_K_eV": {"Ti": -0.66}, "in_equilibrium_with": ["the phases into which the crystal would decompose, in its place", "solid Ti₁₀Sb₇ (structure by analogy)", "solid TiSb from the Materials Project"]}, "unpaired_electrons": {"+3": 1, "+2": 2, "+1": 1, "0": null}, "capture_of_a_carrier": {"charge_before": 1, "captures": "hole", "zero_phonon_line_eV": 0.75, "relaxation_energy_eV": 0.08, "mean_phonon_energy_meV": null, "huang_rhys_factor": null, "classical_barrier_to_nonradiative_capture_eV": null, "emission_peak_if_radiative_eV": 0.68, "emission_width_at_300_K_eV": 0.15}}, "ground_state": {"method": "r²SCAN+rVV10", "program": "our DFT code", "energy_above_hull_meV_per_atom": 17, "magnetic_order": "none"}, "notes_on_the_results": {"notes": ["Aligned by the mean electrostatic potential, HSE06's valence-band top lies 0.16 eV below r²SCAN+rVV10's, and its conduction-band bottom 0.13 eV above r²SCAN+rVV10's, whose gap is 0.79 eV with the supercell's settings. These values leave out spin–orbit coupling, which narrows the ground state's gap by 0.15 eV. Unless it is said below, a deep level stays put while those edges move, so its depth changes by that edge's shift.", "No negative state was found to be stable in the gap (though the crossing (0/−1) lies only 0.12 eV inside the conduction band).", "At a charge of +3, with one unpaired electron and 82% of the atoms' spin on two Ti, it has 4 Sb at 2.73 to 2.79 Å. At a charge of +2, with two unpaired electrons and 49% of the atoms' spin on one Ti, it has 4 Sb at 2.81 Å and 4 Ba at 3.39 Å. At a charge of +1, with one unpaired electron and 65% of the atoms' spin on one Ti, it has 4 Sb at 2.83 Å and 4 Ba at 3.37 Å. At a charge of 0, it has 4 Sb at 2.82 Å and 4 Ba at 3.36 Å.", "These energies put the crystal 17 meV per atom above its competing phases of other formulas, which is within the functional's error, so it is taken as level with them, which narrows the chemical potentials' range or fixes them. From its element at 0 K, whatever else that would form, it costs 0.66 eV less.", "At a charge of +1 the defect can capture a hole from the valence-band top, which frees 0.75 eV. The atoms then move, by 1.5 amu^½ Å in mass-weighted distance, and give 0.08 eV to phonons, so the emission peaks at 0.68 eV. Of that relaxation, 0.03 eV is the correction for the cell's size, mostly for the ions' polarisation beyond it. The motion and its forces are only those within the cell. They relax too little within the cell for the phonons' energy to be told from noise, but by a classical estimate the band is 0.15 eV wide at half its height at 300 K. As it came, that energy is 17 meV, for a Huang–Rhys factor of 4.5, which is only for information. The two states' parabolas cross 1.5 eV up, which is the classical barrier to capture without light. Any error in HSE06's gap passes into these energies. With so little relaxation the barrier can't be told from noise either. In our tests in GaN, this method's emission peaks were 0.15 to 0.9 eV too low.", "Where Ti has a partly filled d or f shell, its levels are less sure, since r²SCAN misplaces such a shell. The spin isn't settled, since with two unpaired electrons the charge of 0 lies only about 0.11 eV higher than with none. That near the valence-band top, and at so high a charge, (+3/+2) may not lie in the gap at all, given the error of the correction for the cell's size.", "At a charge of +4, −1 and −2, where it isn't stable, the last carriers may be the band's own, which only so small a cell holds near the defect. The level (+3/+2) lies inside r²SCAN's own valence band, and would leave the gap if it moved with that edge to HSE06's. Each charge's spin was chosen at a k-point that splits degenerate levels, and in PBEsol unless another came close there, so a higher one may be the true one. Only its likeliest places were calculated, so a lower one may have been missed. Only the nearest neighbours are listed, so longer bonds may be left out.", "The remaining notes are on the crystal's structure and ground state.", "Another structure of this formula, one built by analogy with a form of Ba₄TiAs₄, in space group P-43n, lies 17 meV per atom below the crystal."], "on_the_method": {"known_error": "This sort of defect wasn't checked systematically, but donors' levels deeper than 0.1 eV were 0.4 eV from measured ones on average, and anion vacancies' 0.6 eV; formation energies were 0.5 eV off for Schottky and Frenkel pairs, nearly all in halides, and a like calculation of neutral oxygen vacancies was 0.8 eV off."}}, "run_times": {"this_property": ["Our DFT code, r²SCAN single point, 2 runs (18 atoms): 16 s (16 k-points) and 27 s (54 k-points) on 4 vCPUs (AMD EPYC).", "Our DFT code, r²SCAN single point with band energies, 3 runs (18 atoms, 54 k-points): from 12 s (bands at 9 k-points) to 19 s (bands at 38 k-points) on 16 vCPUs (AMD EPYC), summing to 43 s.", "Our DFT code, HSE06 single point with band energies (18 atoms, 36 k-points, bands at 5 k-points): 5.9 min on 32 vCPUs (Intel Xeon).", "Our DFT code, r²SCAN single point with band energies (18 atoms, 36 k-points, bands at 4 k-points): 32 s on 4 vCPUs (Intel Xeon).", "Our DFT code, r²SCAN DFPT Γ-point phonons, permittivity and Born charges with their ground state (18 atoms, 54 k-points, further k-points of its own for the field's response): 1.8 min on 16 vCPUs (AMD EPYC).", "pydefect, finite-size charge corrections, 24 runs: 2 to 3 s each on 4 vCPUs, summing to 49 s.", "Its runs, timed or not, include those on the perfect crystal, and any on an element, but not those behind its hull of competing phases."]}}